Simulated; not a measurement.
{"formula": "SrZnMn(PO4)2", "space_group": "P-1", "property": "infrared spectrum", "method": {"name": "r²SCAN+U (U = 1.7 eV on Mn), from the harmonic vibrations at Γ and the Born charges, with those charges from Berry phases, and with the electronic permittivity in HSE06", "program": "dft", "known_error": "In our tests of r²SCAN on 200 measured infrared and Raman lines of 41 crystals, half of the frequencies were within 1.6% and nine in ten within 7%, soft ones worst, but no intensity was compared with a measurement; none of those tests was on a magnet."}, "notes": ["In our tests HSE06's electronic permittivity was 5% below the measured one in MnO, and 7 to 25% below PBEsol+U's in four oxides.", "By symmetry, the optical modes are 39Ag, seen in Raman spectra alone; and 36Au, seen in infrared spectra alone.", "Only a few kinds of bond are examined in naming a mode's motion, so it may also stretch others.", "The lines are at their harmonic, transverse frequencies. Stability away from Γ wasn't calculated. Intensities are areas, averaged over directions and for a mole of the formula as it's written. A relative one has the largest as 100, and is null where symmetry forbids the line. Only the main shares of the kinetic energy are given.", "The remaining notes are on the crystal's structure and ground state.", "In our tests on oxides of divalent Mn or Ni, the gap in r²SCAN with a U was mostly too narrow, by up to 1.8 eV.", "r²SCAN+U can choose the wrong magnetic order, or give one to a crystal that really has none."], "values": {"infrared_active_lines": 36, "strongest_line_cm-1": 1093, "its_intensity_km_per_mol": 1096, "total_intensity_km_per_mol": 7945, "highest_polar_longitudinal_frequency_cm-1": 1184, "lines": [{"frequency_cm-1": 71, "symmetry": "Ag", "relative_intensity": null, "raman_active": true, "kinetic_energy": "Sr 60%, O 23%"}, {"frequency_cm-1": 90, "symmetry": "Au", "relative_intensity": 3, "raman_active": false, "kinetic_energy": "Sr 56%, O 18%"}, {"frequency_cm-1": 97, "symmetry": "Ag", "relative_intensity": null, "raman_active": true, "kinetic_energy": "Sr 64%"}, {"frequency_cm-1": 103, "symmetry": "Ag", "relative_intensity": null, "raman_active": true, "kinetic_energy": "Zn 52%, O 23%"}, {"frequency_cm-1": 107, "symmetry": "Au", "relative_intensity": 3, "raman_active": false, "kinetic_energy": "Zn 46%, O 21%, Sr 20%"}, {"frequency_cm-1": 111, "symmetry": "Ag", "relative_intensity": null, "raman_active": true, "kinetic_energy": "O 50%, P 19%, Zn 16%", "motion": "shifts PO₄ groups"}, {"frequency_cm-1": 117, "symmetry": "Au", "relative_intensity": 0, "raman_active": false, "kinetic_energy": "Sr 41%, Mn 39%, O 15%"}, {"frequency_cm-1": 120, "symmetry": "Ag", "relative_intensity": null, "raman_active": true, "kinetic_energy": "Zn 30%, Mn 23%, O 20%"}, {"frequency_cm-1": 124, "symmetry": "Au", "relative_intensity": 5, "raman_active": false, "kinetic_energy": "O 45%, Zn 22%"}, {"frequency_cm-1": 129, "symmetry": "Ag", "relative_intensity": null, "raman_active": true, "kinetic_energy": "Zn 36%, O 32%"}, {"frequency_cm-1": 132, "symmetry": "Ag", "relative_intensity": null, "raman_active": true, "kinetic_energy": "O 57%, Zn 15%"}, {"frequency_cm-1": 134, "symmetry": "Ag", "relative_intensity": null, "raman_active": true, "kinetic_energy": "O 42%, Zn 19%, Mn 17%"}, {"frequency_cm-1": 140, "symmetry": "Au", "relative_intensity": 14, "raman_active": false, "kinetic_energy": "O 41%, Sr 23%, Zn 20%"}, {"frequency_cm-1": 147, "symmetry": "Au", "relative_intensity": 1, "raman_active": false, "kinetic_energy": "O 42%, Mn 30%"}, {"frequency_cm-1": 153, "symmetry": "Ag", "relative_intensity": null, "raman_active": true, "kinetic_energy": "Mn 35%, O 28%, Sr 27%"}, {"frequency_cm-1": 154, "symmetry": "Au", "relative_intensity": 15, "raman_active": false, "kinetic_energy": "Sr 48%, O 23%, Zn 22%"}, {"frequency_cm-1": 162, "symmetry": "Ag", "relative_intensity": null, "raman_active": true, "kinetic_energy": "Sr 60%, O 18%"}, {"frequency_cm-1": 166, "symmetry": "Ag", "relative_intensity": null, "raman_active": true, "kinetic_energy": "O 41%, Mn 38%"}, {"frequency_cm-1": 177, "symmetry": "Au", "relative_intensity": 4, "raman_active": false, "kinetic_energy": "O 77%", "motion": "turns PO₄ groups"}, {"frequency_cm-1": 196, "symmetry": "Au", "relative_intensity": 34, "raman_active": false, "kinetic_energy": "O 39%, Zn 21%, Mn 20%"}, {"frequency_cm-1": 197, "symmetry": "Ag", "relative_intensity": null, "raman_active": true, "kinetic_energy": "O 70%"}, {"frequency_cm-1": 203, "symmetry": "Ag", "relative_intensity": null, "raman_active": true, "kinetic_energy": "O 73%", "motion": "turns PO₄ groups"}, {"frequency_cm-1": 206, "symmetry": "Au", "relative_intensity": 5, "raman_active": false, "kinetic_energy": "O 69%, Mn 16%", "motion": "turns PO₄ groups"}, {"frequency_cm-1": 215, "symmetry": "Au", "relative_intensity": 3, "raman_active": false, "kinetic_energy": "O 77%, P 17%"}, {"frequency_cm-1": 219, "symmetry": "Ag", "relative_intensity": null, "raman_active": true, "kinetic_energy": "O 71%, Mn 16%"}, {"frequency_cm-1": 229, "symmetry": "Au", "relative_intensity": 13, "raman_active": false, "kinetic_energy": "O 60%, Mn 21%"}, {"frequency_cm-1": 242, "symmetry": "Ag", "relative_intensity": null, "raman_active": true, "kinetic_energy": "O 61%, Mn 16%, P 15%"}, {"frequency_cm-1": 244, "symmetry": "Au", "relative_intensity": 7, "raman_active": false, "kinetic_energy": "O 65%"}, {"frequency_cm-1": 256, "symmetry": "Ag", "relative_intensity": null, "raman_active": true, "kinetic_energy": "O 43%, Mn 41%"}, {"frequency_cm-1": 265, "symmetry": "Au", "relative_intensity": 11, "raman_active": false, "kinetic_energy": "O 69%"}, {"frequency_cm-1": 271, "symmetry": "Ag", "relative_intensity": null, "raman_active": true, "kinetic_energy": "O 66%, P 27%", "motion": "shifts PO₄ groups"}, {"frequency_cm-1": 281, "symmetry": "Ag", "relative_intensity": null, "raman_active": true, "kinetic_energy": "O 67%"}, {"frequency_cm-1": 281, "symmetry": "Au", "relative_intensity": 9, "raman_active": false, "kinetic_energy": "O 64%, Zn 22%"}, {"frequency_cm-1": 289, "symmetry": "Au", "relative_intensity": 15, "raman_active": false, "kinetic_energy": "O 50%, Zn 30%"}, {"frequency_cm-1": 295, "symmetry": "Ag", "relative_intensity": null, "raman_active": true, "kinetic_energy": "O 67%, Zn 16%"}, {"frequency_cm-1": 301, "symmetry": "Ag", "relative_intensity": null, "raman_active": true, "kinetic_energy": "O 78%, Zn 15%", "motion": "turns PO₄ groups"}, {"frequency_cm-1": 302, "symmetry": "Au", "relative_intensity": 2, "raman_active": false, "kinetic_energy": "O 88%", "motion": "turns PO₄ groups"}, {"frequency_cm-1": 309, "symmetry": "Ag", "relative_intensity": null, "raman_active": true, "kinetic_energy": "O 76%, Mn 16%", "motion": "turns PO₄ groups"}, {"frequency_cm-1": 324, "symmetry": "Au", "relative_intensity": 7, "raman_active": false, "kinetic_energy": "O 67%, Mn 30%"}, {"frequency_cm-1": 418, "symmetry": "Au", "relative_intensity": 0, "raman_active": false, "kinetic_energy": "O 95%", "motion": "bends PO₄ groups"}, {"frequency_cm-1": 425, "symmetry": "Ag", "relative_intensity": null, "raman_active": true, "kinetic_energy": "O 98%", "motion": "bends PO₄ groups"}, {"frequency_cm-1": 435, "symmetry": "Ag", "relative_intensity": null, "raman_active": true, "kinetic_energy": "O 95%", "motion": "bends PO₄ groups"}, {"frequency_cm-1": 444, "symmetry": "Au", "relative_intensity": 2, "raman_active": false, "kinetic_energy": "O 97%", "motion": "bends PO₄ groups"}, {"frequency_cm-1": 452, "symmetry": "Ag", "relative_intensity": null, "raman_active": true, "kinetic_energy": "O 95%", "motion": "bends PO₄ groups"}, {"frequency_cm-1": 480, "symmetry": "Ag", "relative_intensity": null, "raman_active": true, "kinetic_energy": "O 84%", "motion": "bends PO₄ groups"}, {"frequency_cm-1": 481, "symmetry": "Au", "relative_intensity": 4, "raman_active": false, "kinetic_energy": "O 90%", "motion": "bends PO₄ groups"}, {"frequency_cm-1": 492, "symmetry": "Au", "relative_intensity": 2, "raman_active": false, "kinetic_energy": "O 89%", "motion": "bends PO₄ groups"}, {"frequency_cm-1": 539, "symmetry": "Au", "relative_intensity": 12, "raman_active": false, "kinetic_energy": "O 75%, P 25%", "motion": "bends PO₄ groups"}, {"frequency_cm-1": 546, "symmetry": "Au", "relative_intensity": 20, "raman_active": false, "kinetic_energy": "O 75%, P 24%", "motion": "bends PO₄ groups"}, {"frequency_cm-1": 548, "symmetry": "Ag", "relative_intensity": null, "raman_active": true, "kinetic_energy": "O 74%, P 24%", "motion": "bends PO₄ groups"}, {"frequency_cm-1": 559, "symmetry": "Ag", "relative_intensity": null, "raman_active": true, "kinetic_energy": "O 76%, P 23%", "motion": "bends PO₄ groups"}, {"frequency_cm-1": 561, "symmetry": "Au", "relative_intensity": 6, "raman_active": false, "kinetic_energy": "O 77%, P 22%", "motion": "bends PO₄ groups"}, {"frequency_cm-1": 568, "symmetry": "Ag", "relative_intensity": null, "raman_active": true, "kinetic_energy": "O 81%, P 19%", "motion": "bends PO₄ groups"}, {"frequency_cm-1": 584, "symmetry": "Au", "relative_intensity": 23, "raman_active": false, "kinetic_energy": "O 80%, P 18%", "motion": "bends PO₄ groups"}, {"frequency_cm-1": 595, "symmetry": "Ag", "relative_intensity": null, "raman_active": true, "kinetic_energy": "O 86%", "motion": "bends PO₄ groups"}, {"frequency_cm-1": 598, "symmetry": "Au", "relative_intensity": 25, "raman_active": false, "kinetic_energy": "O 71%, P 27%", "motion": "bends PO₄ groups"}, {"frequency_cm-1": 600, "symmetry": "Ag", "relative_intensity": null, "raman_active": true, "kinetic_energy": "O 72%, P 27%", "motion": "bends PO₄ groups"}, {"frequency_cm-1": 616, "symmetry": "Au", "relative_intensity": 4, "raman_active": false, "kinetic_energy": "O 77%, P 21%", "motion": "bends PO₄ groups"}, {"frequency_cm-1": 616, "symmetry": "Ag", "relative_intensity": null, "raman_active": true, "kinetic_energy": "O 74%, P 23%", "motion": "bends PO₄ groups"}, {"frequency_cm-1": 904, "symmetry": "Ag", "relative_intensity": null, "raman_active": true, "kinetic_energy": "O 80%, P 20%", "motion": "stretches P–O"}, {"frequency_cm-1": 913, "symmetry": "Au", "relative_intensity": 75, "raman_active": false, "kinetic_energy": "O 75%, P 25%", "motion": "stretches P–O"}, {"frequency_cm-1": 916, "symmetry": "Au", "relative_intensity": 21, "raman_active": false, "kinetic_energy": "O 91%", "motion": "stretches P–O"}, {"frequency_cm-1": 931, "symmetry": "Ag", "relative_intensity": null, "raman_active": true, "kinetic_energy": "O 66%, P 33%", "motion": "stretches P–O antisymmetrically"}, {"frequency_cm-1": 938, "symmetry": "Ag", "relative_intensity": null, "raman_active": true, "kinetic_energy": "O 87%", "motion": "stretches P–O"}, {"frequency_cm-1": 953, "symmetry": "Au", "relative_intensity": 45, "raman_active": false, "kinetic_energy": "O 65%, P 35%", "motion": "stretches P–O antisymmetrically"}, {"frequency_cm-1": 974, "symmetry": "Au", "relative_intensity": 34, "raman_active": false, "kinetic_energy": "O 64%, P 36%", "motion": "stretches P–O antisymmetrically"}, {"frequency_cm-1": 984, "symmetry": "Ag", "relative_intensity": null, "raman_active": true, "kinetic_energy": "O 70%, P 29%", "motion": "stretches P–O antisymmetrically"}, {"frequency_cm-1": 985, "symmetry": "Au", "relative_intensity": 78, "raman_active": false, "kinetic_energy": "O 78%, P 22%", "motion": "stretches P–O"}, {"frequency_cm-1": 998, "symmetry": "Ag", "relative_intensity": null, "raman_active": true, "kinetic_energy": "O 68%, P 31%", "motion": "stretches P–O antisymmetrically"}, {"frequency_cm-1": 1049, "symmetry": "Ag", "relative_intensity": null, "raman_active": true, "kinetic_energy": "O 62%, P 38%", "motion": "stretches P–O antisymmetrically"}, {"frequency_cm-1": 1056, "symmetry": "Au", "relative_intensity": 70, "raman_active": false, "kinetic_energy": "O 60%, P 40%", "motion": "stretches P–O antisymmetrically"}, {"frequency_cm-1": 1093, "symmetry": "Au", "relative_intensity": 100, "raman_active": false, "kinetic_energy": "O 57%, P 43%", "motion": "stretches P–O antisymmetrically"}, {"frequency_cm-1": 1110, "symmetry": "Ag", "relative_intensity": null, "raman_active": true, "kinetic_energy": "O 57%, P 43%", "motion": "stretches P–O antisymmetrically"}, {"frequency_cm-1": 1116, "symmetry": "Au", "relative_intensity": 53, "raman_active": false, "kinetic_energy": "O 58%, P 42%", "motion": "stretches P–O antisymmetrically"}, {"frequency_cm-1": 1161, "symmetry": "Ag", "relative_intensity": null, "raman_active": true, "kinetic_energy": "O 57%, P 43%", "motion": "stretches P–O antisymmetrically"}]}, "structure": {"cell": {"a": 5.463, "b": 6.906, "c": 9.427, "alpha": 110.5, "beta": 102.04, "gamma": 97.72}, "sites": [["Sr", "2i", 0.2395, 0.2988, 0.047], ["Zn", "2i", 0.0059, 0.1202, 0.3583], ["Mn", "2i", 0.3731, 0.6665, 0.4415], ["P", "2i", 0.164, 0.4831, 0.7021], ["P", "2i", 0.3909, 0.9176, 0.2236], ["O", "2i", 0.016, 0.2527, 0.5841], ["O", "2i", 0.0422, 0.3811, 0.3063], ["O", "2i", 0.2044, 0.9493, 0.0936], ["O", "2i", 0.2627, 0.5025, 0.8695], ["O", "2i", 0.3234, 0.6935, 0.22], ["O", "2i", 0.3289, 0.0311, 0.7839], ["O", "2i", 0.3582, 0.0732, 0.3836], ["O", "2i", 0.3867, 0.5554, 0.6405]], "relaxed_in": "r²SCAN+U (U = 1.7 eV on Mn)", "starting_structure": "a calculated one from the Materials Project"}, "ground_state": {"method": "r²SCAN+U", "program": "dft", "energy_above_hull_meV_per_atom": 14, "magnetic_order": "antiferromagnetic"}, "notes_on_the_results": {"notes": ["The Born charges, as means over directions and each element's atoms, are 2.64 for Sr, 2.21 for Zn, 2.33 for Mn, 3.42 for P and −1.75 for O. A line's dipole needn't follow from the mean Born charges, since their principal values run from −2.75 to −1.08 for O."]}, "run_times": {"this_property": ["r²SCAN+U finite-difference Γ-point phonons with their ground state (52 atoms, 16 k-points, spin-polarised): 52 min on 16 vCPUs (Intel Xeon).", "r²SCAN+U single point with Berry-phase polarisation, 79 runs (52 atoms, 36 k-points, spin-polarised): 36 s to 3.0 min each on 16 vCPUs, summing to 1.8 h.", "HSE06 single point (52 atoms, 6 k-points, spin-polarised): 70 s on 16 vCPUs (Intel Xeon).", "HSE06 DFPT permittivity and Born charges with their ground state (52 atoms, 6 k-points, further k-points of its own for the field's response, spin-polarised): 15 min on 32 vCPUs (Intel Xeon).", "Together these used 50 vCPU-hours."]}}